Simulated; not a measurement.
{"formula": "TlIn4Br5", "space_group": "Immm", "property": "refractive index and optical absorption", "method": {"name": "r²SCAN+rVV10 by independent particles, moved to HSE06's gap, without excitons, local fields, phonons or spin–orbit coupling", "program": "dft", "known_error": "In our tests on 54 crystals with direct gaps over 1.2 eV, it missed the refractive index measured below the gap by 3% on average, while Abbe numbers were about a quarter too high, and absorption near the edge was often only half the measured."}, "notes": ["The onsets share the error of HSE06's gap. In our tests on 31 oxides and halides of Zn, Cd, Ga, In, Ge, Sn or Sb, HSE06's gap was nearly always narrower than the measured one, by 0.55 eV on average.", "In our tests on five halides of Tl or Pb, HSE06's gap with the coupling was 0.4 to 1.0 eV narrower than the measured one.", "Coordinates of k are in the reciprocal axes of the conventional cell.", "The remaining notes are on the crystal's structure and ground state.", "Without spin–orbit coupling, the gap in r²SCAN+rVV10 of a halide of Tl or Pb is typically about 10% too narrow."], "caution": "Some of these results are doubtful; see the notes after them.", "structure": {"cell": {"a": 4.644, "b": 6.562, "c": 23.172}, "sites": [["Tl", "2a", 0, 0, 0], ["In", "4i", 0, 0, 0.2008], ["In", "4i", 0, 0, 0.4002], ["Br", "2d", 0.5, 0, 0.5], ["Br", "4j", 0.5, 0, 0.1013], ["Br", "4j", 0.5, 0, 0.3006]], "relaxed_in": "r²SCAN+rVV10", "starting_structure": "a calculated one from the Alexandria database"}, "values": {"refractive_index_at_long_wavelengths": 2.42, "electronic_permittivity": 5.88, "refractive_index_at_589_nm": 2.71, "refractive_index_at_589_nm_by_polarisation": {"along a": 2.7, "along b": 2.71, "along c": 2.7}, "birefringence_at_long_wavelengths": 0.004, "birefringence_at_589_nm": 0.002, "abbe_number": null, "onset_of_direct_absorption_at_1_per_μm_eV": 1.75, "onset_above_band_gap_eV": 0.03, "onset_of_direct_absorption_at_10_per_μm_eV": 2.77, "direct_absorption_at_589_nm_per_μm": 4.5, "efficiency_of_an_ideal_solar_cell_0.5_μm_thick_by_direct_absorption_percent": 27.3}, "ground_state": {"method": "r²SCAN+rVV10", "program": "dft", "energy_above_hull_meV_per_atom": 68, "magnetic_order": "none"}, "notes_on_the_results": {"notes": ["Every transition is moved up by 0.40 eV, which makes the least direct gap 1.72 eV, as in HSE06. That is also its band gap.", "The transition across r²SCAN+rVV10's least direct gap, at the zone-boundary point k = (0.5, 0.5, 0), is allowed: its Kane energy 2|p|²/m is 1.52 eV, as a mean over polarisations (3.0 along a, 1.6 along b and 0.00 along c).", "The polarisations' onsets lie close together: their spread, from where one reaches 1 per μm to where all do, is 0.01 eV.", "Up to 9 eV, the mean ε₂, smoothed by 0.1 eV, has peaks of 10 at 4.8 eV, 4.3 at 6.9 eV and 4.0 at 8.2 eV.", "Light of 589 nm lies above the direct gap, so the index there is the real part of a complex one, which we haven't tested and which can change fast with the wavelength. The mean index rises by 0.0581 from 656 to 486 nm, for an Abbe number of 29.3, which doesn't count, since the crystal absorbs at or near those wavelengths.", "Sunlight (AM1.5G) offers 22.0 mA/cm² above the band gap of 1.72 eV, of which a film 500 nm thick on a mirror, with no reflection at its front, absorbs 20.9. With only the radiative loss of a perfect absorber with that gap, a film's efficiency would be 27.3%.", "Spin–orbit coupling, which is left out, narrows the least direct gap by 0.07 eV, and may move the onsets by as much."]}, "run_times": {"this_property": ["HSE06 single point with band energies (10 atoms, 48 k-points, bands at 4 k-points): 52 s on 16 vCPUs (Intel Xeon).", "r²SCAN+rVV10 single point with independent-particle optics (10 atoms, 48 k-points, 24-point k-mesh for the optics, 111 bands, k·p interpolation between the k-points): 5.4 min on 4 vCPUs (Intel Xeon).", "r²SCAN+rVV10 single point with independent-particle optics (10 atoms, 48 k-points, 1 k-point for the optics, 18 empty bands): 98 s on 4 vCPUs (Intel Xeon).", "Together these used 42 vCPU-minutes."]}}